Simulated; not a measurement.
{"formula": "Ca2Zn3Ga2", "space_group": "C2/m", "property": "orbital make-up of the electronic states", "method": {"name": "r²SCAN, with Löwdin's projections of the states", "program": "our DFT code", "known_error": "In our tests on 61 crystals, our DFT code and VASP agreed within 0.05 eV on a centre and 1 point on a share nine times in ten, but another choice of orbitals often changes a share by 10 to 60% of itself, and typically moves a centre by 0.1 eV, or by 0.3 for an early metal's d and 0.7 for a metal's p."}, "notes": ["Our DFT code projects the states on free atoms' orbitals, made orthogonal by Löwdin's method, and our own script averages over energy, so counts and shares are approximate.", "A shell's centre is the mean energy of the middle 80% of its filled states, over all its element's atoms, and its marks are the means around their 10% and 90% points. Its count includes its share of the bonds, so a formally empty shell has one too.", "In our tests against measurement (in arXiv:1505.05245 and arXiv:2007.11150), r²SCAN put the d states of Zn and Cd 1.6 to 3.2 eV too high.", "Energies are from the Fermi level, and states are counted down to −17 eV. A shell may have gaps between its marks, so its centre is a mean and needn't be a level. Weight in a distant band can pull a mark far out, and the centre too.", "Densities of states are of both spins, and are converged to about 5%, except beside narrow peaks and in dips. Those at the Fermi level are averaged over about 0.1 eV, so beside a steep edge they take in its tail.", "The rest of the states lies in shells that aren't named, such as most elements' outer s, or in no orbital, as between the atoms. Most metals' empty p shells aren't projected on, so their neighbours' counts and shares take in part of that weight.", "The empty d shell of Ca is projected on for the shares, and not for the counts.", "The d shell of Ca is wide enough to take in part of the neighbours' states, so its weight at the Fermi level can be too high."], "values": {"filled_shells": {"Zn 3d": {"electrons_per_atom": 10.0, "centre_eV": -7.54, "lower_mark_eV": -8.0, "upper_mark_eV": -7.2}, "Ga 4s": {"electrons_per_atom": 1.6, "centre_eV": -6.13, "lower_mark_eV": -8.7, "upper_mark_eV": -2.4}, "Ga 4p": {"electrons_per_atom": 3.3, "centre_eV": -2.28, "lower_mark_eV": -6.3, "upper_mark_eV": -0.5}}, "states_at_the_fermi_level_per_eV_per_atom": 0.42, "mean_states_per_eV_per_atom_in_ranges_from_the_fermi_level": {"−1.5 to 0 eV": 0.44, "−0.3 to 0 eV": 0.39, "0 to 0.3 eV": 0.45, "0 to 1.5 eV": 0.35}, "shares_at_the_fermi_level_percent": {"Ca 3d": 35, "Ga 4p": 34, "Ga 4s": 3, "Zn 3d": 1, "the rest": 27}, "states_at_the_fermi_level_per_eV_per_atom_of_its_element": {"Ca 3d": 0.52, "Zn 3d": 0.011, "Ga 4s": 0.047, "Ga 4p": 0.49}}, "structure": {"cell": {"a": 10.757, "b": 4.312, "c": 6.668, "beta": 115.46}, "sites": [["Ca", "4i", 0.3484, 0, 0.2339], ["Zn", "2a", 0, 0, 0], ["Zn", "4i", 0.0926, 0, 0.421], ["Ga", "4i", 0.3559, 0, 0.7545]], "relaxed_in": "r²SCAN", "starting_structure": "a calculated one from the Alexandria database"}, "ground_state": {"method": "r²SCAN", "program": "our DFT code", "energy_above_hull_meV_per_atom": 70, "magnetic_order": "none"}, "notes_on_the_results": {"notes": ["Within 1.5 eV of the Fermi level the density of states, per eV and atom and averaged over about 0.1 eV, is highest (0.54) at −1.10 eV. It stays above half of that from −2.73 to +0.93 eV, which reaches beyond those 1.5 eV. Within 1.5 eV of the Fermi level it is lowest (0.26) at +1.05 eV."]}, "run_times": {"this_property": ["Our DFT code, r²SCAN single point with density of states, 2 runs (7 atoms, 486 k-points, 3,179-point k-mesh for the density of states): 29 to 33 s each on 16 vCPUs (AMD EPYC).", "Of these, the runs added for the analysis of the shells (methods run: r²SCAN) used 8.8 vCPU-minutes.", "Of these, the runs added for the analysis of the Fermi level (methods run: r²SCAN) used 7.7 vCPU-minutes.", "A calculation may also rest on runs that weren't added for it."]}}